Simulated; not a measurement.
{"formula": "Ti3Sn7O20", "space_group": "Cmmm", "property": "spin–orbit splittings at the band edges", "method": {"name": "r²SCAN with spin–orbit coupling", "program": "dft", "known_error": "In our tests on 11 semiconductors with no atom heavier than tellurium, r²SCAN's split-off energies were typically 5% under the measured ones (in Carrier and Wei, arXiv:cond-mat/0403409), while its gaps are usually too narrow, and its spin splittings have had only one test against measurement (Sakano et al., arXiv:1205.3005)."}, "notes": ["The bands, and so the gap, were made self-consistent with spin–orbit coupling, with no atom moved.", "The crystal has an inversion, which with time reversal keeps every level twofold, so no band's spins are split.", "The remaining notes are on the crystal's structure and ground state.", "The gap in r²SCAN is typically 20 to 30% too narrow, by our tests."], "values": {"r²SCAN_gap_without_the_coupling_eV": 2.38, "r²SCAN_gap_with_the_coupling_eV": 2.38, "valence_top_at": "Γ", "conduction_bottom_at": "Γ", "valence_spin_splitting_meV": 0, "valence_spin_splitting_coefficient_α_eV_Å": 0, "conduction_spin_splitting_meV": 0, "conduction_spin_splitting_coefficient_α_eV_Å": 0}, "structure": {"cell": {"a": 6.657, "b": 6.662, "c": 15.678}, "sites": [["Ti", "2a", 0, 0, 0], ["Ti", "4l", 0, 0.5, 0.2995], ["Sn", "2c", 0.5, 0, 0.5], ["Sn", "4k", 0, 0, 0.1993], ["Sn", "4k", 0, 0, 0.3975], ["Sn", "4l", 0, 0.5, 0.0995], ["O", "4h", 0.1942, 0, 0.5], ["O", "4i", 0, 0.2972, 0], ["O", "8n", 0, 0.3088, 0.2032], ["O", "8n", 0, 0.3092, 0.3955], ["O", "8o", 0.1912, 0, 0.0959], ["O", "8o", 0.2029, 0, 0.2987]], "relaxed_in": "r²SCAN", "starting_structure": "a calculated one from the Materials Project"}, "ground_state": {"method": "r²SCAN", "program": "dft", "energy_above_hull_meV_per_atom": 30, "magnetic_order": "none"}, "notes_on_the_results": {"notes": ["Without the coupling, neither edge is a threefold level that lies clear of the other bands, so no split-off energy is given."]}, "run_times": {"this_property": ["r²SCAN+SOC single point with band energies (30 atoms, 32 k-points, with a search for the band edges over many further k-points): 35 s on 16 vCPUs (AMD EPYC)."]}}